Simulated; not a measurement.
{"formula": "Rb2KF3", "space_group": "Immm", "property": "relaxed structure and formation energy", "method": {"name": "r²SCAN", "program": "dft", "known_error": "On oxides and halides in our tests, it missed measured formation enthalpies by 0.07 eV per atom and volumes by 1% on average. Its competing phases and elements may have used any of our builds. Put on one zero, their energies agreed within 0.13 meV per atom in nine of ten, but about one magnetic run in fifty ended in another state."}, "notes": ["A learned potential took the relaxation's first steps, and DFT finished it. No distortion of lower symmetry was looked for, except any that an order of spins or orbitals brings, so the crystal may be unstable against one.", "The hull is built from a list of measured and predicted phases of these elements, in the same method. Most of those were relaxed by a learned potential and then loosely by DFT, which in a few left the potential's cell as it was.", "A label such as F1 counts that element's sites, in the structure's order.", "The formation energy is relative to bcc Rb, bcc K and F₂ molecules.", "Our list of phases has no other structure of this formula, so none was compared.", "The gap of a halide in r²SCAN is typically 25 to 35% too narrow, by our tests."], "structure": {"cell": {"a": 3.901, "b": 5.544, "c": 11.75}, "sites": [["Rb", "4i", 0, 0, 0.3325], ["K", "2a", 0, 0, 0], ["F", "2d", 0.5, 0, 0.5], ["F", "4j", 0.5, 0, 0.1567]], "relaxed_in": "r²SCAN", "before_relaxation": {"source": "a calculated one from the Alexandria database", "space_group": "Immm", "cell": {"a": 3.973, "b": 5.622, "c": 11.947}, "sites": [["Rb", "4i", 0, 0, 0.3335], ["K", "2a", 0, 0, 0], ["F", "2d", 0.5, 0, 0.5], ["F", "4j", 0.5, 0, 0.1581]]}}, "values": {"formation_energy_eV_per_atom": -2.883, "energy_above_hull_meV_per_atom": 6, "cohesive_energy_eV_per_atom": 3.71, "band_gap_eV": 6.49, "gap_is_direct": true, "least_direct_gap_eV": 6.49, "density_g_per_cm3": 3.49, "volume_Å3_per_atom": 21.17, "magnetic_order": "none", "dimensions_of_bonding": 3, "is_polar": false, "nearest_neighbours_Å": {"K–F": 2.68, "Rb–F": 2.77}, "neighbours": {"Rb": "6 F (4 at 2.77 and 2 at 2.84 Å) [RbF₆ octahedron]", "K": "6 F (4 at 2.68 and 2 at 2.77 Å) [KF₆ octahedron, angles 87 to 93°]", "F1": "4 Rb at 2.77 Å and 2 K at 2.77 Å", "F2": "2 K at 2.68 Å and 4 Rb (2 at 2.77 and 2 at 2.84 Å)"}, "shortest_distances_of_other_pairs_Å": {"Rb–Rb": 3.9, "K–K": 3.9, "Rb–K": 3.91}, "lowest_mixture_of_other_formulas": [{"formula": "RbF", "space_group": "Fm-3m", "share_of_atoms": 0.667, "formation_energy_eV_per_atom": -2.87, "structure_is_from": "the Materials Project"}, {"formula": "KF", "space_group": "Fm-3m", "share_of_atoms": 0.333, "formation_energy_eV_per_atom": -2.929, "structure_is_from": "the Materials Project"}], "energy_above_that_mixture_meV_per_atom": 6}, "notes_on_the_results": {"notes": ["The relaxed crystal is itself among the listed phases, one from Alexandria.", "No moments survive from a start with parallel spins.", "The band gap is direct, at Γ. The valence bands are as high at the zone-boundary point k = (0, 0, 1), to within 0.01 eV. Here k is in the reciprocal axes of the conventional cell."]}, "run_times": {"relaxation_and_ground_state": ["The learned potential PET-MAD, first guess at the structure, which DFT may not use (6 atoms): 10 s on 4 vCPUs (AMD EPYC).", "r²SCAN single point, 2 runs (6 atoms): 4 s (320 k-points) and 8 s (64 k-points, spin-polarised) on 4 vCPUs.", "r²SCAN relaxation (6 atoms, 64 k-points, 4 steps): 5 s on 4 vCPUs (AMD EPYC).", "r²SCAN single point with band energies, 2 runs (6 atoms, 64 k-points): 3 s (bands at 20 k-points) and 10 s (bands at 96 k-points) on 4 vCPUs.", "Together these used 2.7 vCPU-minutes."]}}